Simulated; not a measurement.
{"formula": "CsLi2AcSb2", "space_group": "P-3m1", "property": "refractive index and optical absorption", "method": {"name": "r²SCAN+rVV10 by independent particles, moved to HSE06's gap, without excitons, local fields, phonons or spin–orbit coupling", "program": "dft", "known_error": "In our tests on 54 crystals with direct gaps over 1.2 eV, it missed the refractive index measured below the gap by 3% on average, while Abbe numbers were about a quarter too high, and absorption near the edge was often only half the measured."}, "notes": ["If p, d or f levels of Sb form a band edge, spin–orbit coupling mixes them, which can brighten a weak or forbidden transition, though not one that parity forbids, and can shrink the spread between polarisations.", "The onsets share the error of HSE06's gap. In our tests on 150 semiconductors to which it gave 1 to 4 eV, HSE06 missed the measured gap by 0.3 eV on average, and was up to about 1 eV too narrow in ionic ones.", "The remaining notes are on the crystal's structure and ground state.", "Without spin–orbit coupling, a narrow gap in r²SCAN+rVV10 of a compound of Sb, Te, Hg or Tl can be too wide as well as too narrow.", "With spin–orbit coupling a gap in r²SCAN+rVV10 is usually too narrow, so it needn't be nearer the real one than the gap without."], "caution": "Some of these results are doubtful; see the notes after them.", "values": {"refractive_index_at_long_wavelengths": 2.89, "electronic_permittivity": 8.37, "refractive_index_at_589_nm": 4.14, "refractive_index_at_589_nm_by_polarisation": {"across c": 4.43, "along c": 3.52}, "birefringence_at_long_wavelengths": 0.049, "birefringence_at_589_nm": 0.907, "abbe_number": null, "onset_of_direct_absorption_at_1_per_μm_eV": 1.75, "onset_above_band_gap_eV": 0.51, "onset_of_direct_absorption_at_10_per_μm_eV": 1.97, "direct_absorption_at_589_nm_per_μm": 22, "efficiency_of_an_ideal_solar_cell_0.5_μm_thick_by_direct_absorption_percent": 18.2}, "structure": {"cell": {"a": 4.835, "c": 9.88}, "sites": [["Cs", "1a", 0, 0, 0], ["Li", "2d", "1/3", "2/3", 0.2724], ["Ac", "1b", 0, 0, 0.5], ["Sb", "2d", "1/3", "2/3", 0.7026]], "relaxed_in": "r²SCAN+rVV10", "starting_structure": "a calculated one from the Alexandria database"}, "ground_state": {"method": "r²SCAN+rVV10", "program": "dft", "energy_above_hull_meV_per_atom": 0, "magnetic_order": "none"}, "notes_on_the_results": {"notes": ["Every transition is moved up by 0.25 eV, which makes the least direct gap 1.56 eV, as in HSE06. The band gap in HSE06 is 1.24 eV, and without phonons nothing is absorbed between the two.", "The transition across r²SCAN+rVV10's least direct gap, at Γ, is weak: its Kane energy 2|p|²/m is 0.10 eV, as a mean over polarisations (0.15 across c and 0.00 along c). That is summed over the 2 transitions within about 0.03 eV of the lowest. The first transition at that point whose mean Kane energy is 1 eV or more lies 0.20 eV higher.", "Some polarisation reaches 1 per μm at 1.73 eV, and at 1.83 eV all of them do, a spread of 0.10 eV. By axis, it is first reached at 1.83 eV across c and 1.73 eV along c.", "Up to 9 eV, the mean ε₂, smoothed by 0.1 eV, has peaks of 11 at 2.3 eV and 9.6 at 4.2 eV.", "Light of 589 nm lies above the direct gap, so the index there is the real part of a complex one, which we haven't tested and which can change fast with the wavelength. The mean index doesn't rise from 656 nm to 486, where it is 3.90 and 3.21, so it has no Abbe number.", "Sunlight (AM1.5G) offers 38.2 mA/cm² above the band gap of 1.24 eV, of which a film 500 nm thick on a mirror, with no reflection at its front, absorbs 21.4 by direct transitions. With only the radiative loss of a perfect absorber with that gap, a film's efficiency would be 18.2%. With so indirect a gap a real film also absorbs with a phonon's help, as silicon does, and could be far more efficient.", "Spin–orbit coupling, which is left out, narrows the least direct gap by 0.23 eV, and may move the onsets by as much."]}, "run_times": {"this_property": ["HSE06 single point with band energies (6 atoms, 108 k-points, bands at 4 k-points): 27 s on 16 vCPUs (Intel Xeon).", "r²SCAN+rVV10 single point with independent-particle optics, 2 runs (6 atoms, 108 k-points): 26 s (1 k-point for the optics, 23 empty bands) and 5.9 min (47 empty bands, k·p interpolation between the k-points) on 4 vCPUs (Intel Xeon).", "Together these used 33 vCPU-minutes."]}}